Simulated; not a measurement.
{"formula": "K3Ce(PO4)2", "space_group": "P2_1/m", "property": "lattice thermal conductivity", "of": {"temperature_K": 300}, "method": {"name": "harmonic phonons by finite displacements in r²SCAN+U", "program": "Our DFT code for the forces and phonopy 4.13 for the interpolation, with our own scripts for the force constants and sums", "known_error": "In our tests of r²SCAN, 11 of 136 crystals with a measured structure had an imaginary mode, and in 7 crystals whose lowest mode was at 20i to 73i cm⁻¹, VASP's lay within 9 cm⁻¹ of it."}, "notes": ["The remaining notes are on the crystal's structure and ground state.", "In our tests on UO₂, CeO₂ and CeF₃, the gap in r²SCAN+U was about 1 to 3 eV too narrow (against the measured gaps in Chen and Kaltsoyannis, J. Phys. Chem. C 126, 11426, 2022; Lukens et al., Chemical Science, 2023; and Itoh et al., Journal of Luminescence, 2009).", "r²SCAN+U can choose the wrong magnetic order, or give one to a crystal that really has none."], "caution": "Some of these results are doubtful; see the notes after them.", "values": {"conductivity_W_per_m_K": null}, "structure": {"cell": {"a": 7.457, "b": 5.662, "c": 9.615, "beta": 90.85}, "sites": [["K", "2e", 0.0089, 0.25, 0.1907], ["K", "2e", 0.3, 0.25, 0.9165], ["K", "2e", 0.8615, 0.25, 0.5939], ["Ce", "2e", 0.5086, 0.25, 0.2912], ["P", "2e", 0.3006, 0.25, 0.5743], ["P", "2e", 0.7382, 0.25, 0.9145], ["O", "2e", 0.2148, 0.25, 0.4268], ["O", "2e", 0.5059, 0.25, 0.5572], ["O", "2e", 0.6809, 0.25, 0.0687], ["O", "2e", 0.9415, 0.25, 0.901], ["O", "4f", 0.2423, 0.0271, 0.6546], ["O", "4f", 0.3414, 0.5275, 0.1578]], "relaxed_in": "r²SCAN+U (U = 1 eV on Ce)", "starting_structure": "a measured one from the Crystallography Open Database"}, "ground_state": {"method": "r²SCAN+U", "program": "our DFT code", "energy_above_hull_meV_per_atom": 0, "magnetic_order": "ferromagnetic", "kind_of_order_is_decided_in_this_method": false}, "notes_on_the_results": {"notes": ["No conductivity was calculated, since the Boltzmann equation needs every phonon to be real.", "There are imaginary modes at 4 of the 8 wavevectors that were calculated. The lowest calculated mode is 46i cm⁻¹ at Γ. It has 73% of its kinetic energy on O and 14% on Ce, and moves the atoms mostly along b. O moves furthest. So the crystal would distort at 0 K, unless zero-point motion prevents it. Heat can make such a structure stable, which harmonic phonons can't show.", "The remaining notes are on the crystal's structure and ground state.", "The magnetic order is undecided, since the lowest states are too close to rank with confidence."]}, "run_times": {"this_property": ["Our DFT code, r²SCAN+U single point, 215 runs (spin-polarised): from 77 s (28 atoms, 96 k-points) to 18 min (56 atoms, 48 k-points) on 16 vCPUs (AMD EPYC), summing to 38 h.", "Our DFT code, PBEsol+U single point, 2 runs (28 atoms, 24 k-points, spin-polarised): 32 to 51 s each on 4 vCPUs (AMD EPYC).", "Our DFT code, PBEsol+U single point (28 atoms, 90 k-points, spin-polarised): 32 s on 16 vCPUs (AMD EPYC).", "Our DFT code, PBEsol+U search for the lowest filling of the orbitals (28 atoms, 8 k-points, spin-polarised, light settings): 1.7 min on 4 vCPUs (AMD EPYC).", "Our DFT code, PBEsol+U relaxation (28 atoms, 24 k-points, spin-polarised, 8 steps): 2.0 min on 16 vCPUs (AMD EPYC).", "Our DFT code, PBEsol+U single point with band energies, 2 runs (28 atoms, 90 k-points, spin-polarised): 34 s (bands at 35 k-points) and 46 s (bands at 74 k-points) on 16 vCPUs (AMD EPYC).", "Our DFT code, PBEsol+U DFPT permittivity and Born charges with their ground state (28 atoms, 24 k-points, spin-polarised): 4.1 min on 16 vCPUs (AMD EPYC).", "phonopy, phonon spectrum and thermal properties from given force constants (28 atoms): 9 s on 4 vCPUs (AMD EPYC).", "phonopy, phonon density of states from given force constants (28 atoms): 4 s on 4 vCPUs (AMD EPYC).", "Together these used 604 vCPU-hours."]}}